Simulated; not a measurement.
{"formula": "ZnPt2Se3", "space_group": "P-3m1", "property": "relaxed structure and formation energy", "method": {"name": "r²SCAN", "program": "our DFT code", "known_error": "On compounds other than oxides and halides in our tests, it missed measured formation enthalpies by 0.06 eV per atom and volumes by 1.6% on average. Its competing phases and elements may have used any of our builds. Put on one zero, their energies agreed within 0.13 meV per atom in nine of ten, but about one magnetic run in fifty ended in another state."}, "notes": ["A learned potential took the relaxation's first steps, and DFT finished it. No distortion of lower symmetry was looked for, except any that an order of spins or orbitals brings, so the crystal may be unstable against one.", "The values with spin–orbit coupling rest on a further run, with no atom moved. All the others leave it out. In our tests on six compounds, our DFT code and VASP differed by 0.01 eV per atom on average in the coupling's effect on the formation energy.", "The hull is built from a list of measured and predicted phases of these elements, in the same method. Most of those were relaxed by a learned potential and then loosely by DFT, which in a few left the potential's cell as it was.", "In our tests the cohesive energies of 22 transition metals missed by 0.4 eV per atom on average, and a compound carries its elements' errors in proportion.", "The states at the Fermi level are averaged over about 0.1 eV.", "A label such as Pt1 counts that element's sites, in the structure's order.", "The formation energy is relative to hcp Zn, fcc Pt and trigonal Se.", "Our list of phases has no other structure of this formula, so none was compared."], "values": {"formation_energy_eV_per_atom": -0.446, "energy_above_hull_meV_per_atom": 102, "cohesive_energy_eV_per_atom": 3.85, "band_gap_eV": 0.0, "states_at_fermi_level_per_eV_per_atom": 0.1, "unenhanced_sommerfeld_coefficient_mJ_per_K2_per_mol_of_atoms": 0.23, "density_g_per_cm3": 9.69, "volume_Å3_per_atom": 19.78, "magnetic_order": "none", "formation_energy_with_spin_orbit_eV_per_atom": -0.428, "band_gap_with_spin_orbit_eV": 0.0, "states_at_fermi_level_with_spin_orbit_per_eV_per_atom": 0.09, "dimensions_of_bonding": 3, "is_polar": false, "nearest_neighbours_Å": {"Pt–Se": 2.46, "Zn–Pt": 2.68}, "neighbours": {"Zn": "3 Pt at 2.68 Å and 3 Se at 2.92 Å", "Pt1": "6 Se at 2.58 Å [PtSe₆ octahedron, angles 83 to 97°]", "Pt2": "4 Se at 2.46 Å and 2 Zn at 2.68 Å", "Se": "3 Pt (2 at 2.46 and 1 at 2.58 Å) and 1 Zn at 2.92 Å"}, "shortest_distances_of_other_pairs_Å": {"Pt–Pt": 3.7}, "lowest_mixture_of_other_formulas": [{"formula": "Pt5Se4", "space_group": "P2_1/c", "share_of_atoms": 0.5, "formation_energy_eV_per_atom": -0.375, "structure_is_from": "the Materials Project"}, {"formula": "ZnSe", "space_group": "F-43m", "share_of_atoms": 0.333, "formation_energy_eV_per_atom": -0.851, "structure_is_from": "the Materials Project"}, {"formula": "PtSe2", "space_group": "P-3m1", "share_of_atoms": 0.167, "formation_energy_eV_per_atom": -0.458, "structure_is_from": "the Materials Project"}], "energy_above_that_mixture_meV_per_atom": 102}, "structure": {"cell": {"a": 7.399, "c": 5.007}, "sites": [["Zn", "2d", "1/3", "2/3", 0.3243], ["Pt", "1a", 0, 0, 0], ["Pt", "3e", 0.5, 0, 0], ["Se", "6i", 0.1741, 0.8259, 0.7427]], "relaxed_in": "r²SCAN", "before_relaxation": {"source": "a calculated one from the Alexandria database", "space_group": "P-3m1", "cell": {"a": 7.452, "c": 5.084}, "sites": [["Zn", "2d", "1/3", "2/3", 0.3193], ["Pt", "1a", 0, 0, 0], ["Pt", "3e", 0.5, 0, 0], ["Se", "6i", 0.1734, 0.8266, 0.7443]]}}, "notes_on_the_results": {"notes": ["Through its 3 Se, Zn shares edges with 3 Pt, and corners with 3 Pt. Through its 6 Se, Pt1 shares edges with 6 Pt, and corners with 6 Zn. Through its 4 Se, Pt2 shares edges with 2 Zn and 2 Pt, and corners with 4 Pt (Pt–Se–Pt 98°).", "The relaxed crystal is itself among the listed phases, one built by analogy with a form of HgPt₂Se₃.", "No lower state came from starting with parallel or opposed spins.", "It has no gap, as the valence and conduction bands overlap, by at least 0.56 eV.", "With spin–orbit coupling it has no gap, as the valence and conduction bands overlap by at least 0.46 eV. Without it there is none, as they overlap by at least 0.56 eV. The two overlaps come from different k-points, so a change in them needn't all be the coupling's."]}, "run_times": {"relaxation_and_ground_state": ["The learned potential PET-MAD, first guess at the structure, which DFT may not use (12 atoms): 14 s on 4 vCPUs (AMD EPYC).", "Our DFT code, r²SCAN single point, 8 runs (12 atoms): from 16 s (175 k-points, light settings) to 26 s (175 k-points, spin-polarised, light settings) on 4 vCPUs (Intel Xeon), summing to 2.8 min.", "Our DFT code, r²SCAN single point, 3 runs (24 atoms, spin-polarised, light settings): from 11 s (100 k-points) to 55 s (144 k-points) on 16 vCPUs, summing to 1.9 min.", "Our DFT code, r²SCAN relaxation, 2 runs (12 atoms): 13 s (180 k-points, 8 steps) and 14 s (480 k-points, 4 steps) on 16 vCPUs (AMD EPYC).", "Our DFT code, r²SCAN single point with band energies, 2 runs (12 atoms, 243 k-points): 13 s (bands at 132 k-points) and 29 s (bands at 385 k-points) on 16 vCPUs.", "Our DFT code, r²SCAN single point with band energies (12 atoms, 243 k-points, bands at 14 k-points): 26 s on 4 vCPUs (Intel Xeon).", "Our DFT code, r²SCAN single point with density of states (12 atoms, 96 k-points, 768-point k-mesh for the density of states): 19 s on 16 vCPUs (Intel Xeon).", "Our DFT code, r²SCAN+SOC single point with density of states (12 atoms, 96 k-points, 768-point k-mesh for the density of states): 45 s on 16 vCPUs (Intel Xeon).", "Our DFT code, r²SCAN+SOC single point with band energies (12 atoms, 96 k-points, bands at 12 k-points): 16 s on 16 vCPUs (Intel Xeon).", "Together these used 84 vCPU-minutes."]}}